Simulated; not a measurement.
{"formula": "Mn3S4", "space_group": "Fd-3m", "property": "magnetic ground state among collinear orders", "method": {"name": "r²SCAN", "program": "dft", "known_error": "On metals of V to Ni other than oxides and halides in our tests, it told rightly whether a magnet has a net moment or is an antiferromagnet in 82 of 96, made strong magnets' net moments 14% too large on average, and gave moments to 13 of 22 that have no magnetic order. Its competing phases and elements may have used any of our builds. Put on one zero, their energies agreed within 0.13 meV per atom in nine of ten, but about one magnetic run in fifty ended in another state."}, "notes": ["The moments are spins alone, and a site's is that within a sphere whose radius is about 0.4 of its atom's shortest bond.", "A label such as Mn1 counts that element's sites, in the structure's order.", "The polarisation is averaged over about 0.1 eV.", "Without a U, r²SCAN can turn an insulating sulfide or selenide with moments into a metal, as r²SCAN did GaV₄S₈ in our tests, though most such metals had no gap in HSE06 either.", "r²SCAN can give a metal moments that are too large, or that the real one lacks, and can choose the wrong order.", "r²SCAN's large moments on Mn made several metals' volumes over 5% too large in our tests."], "caution": "Some of these results are doubtful; see the notes after them.", "structure": {"origin_choice": 2, "cell": {"a": 10.192}, "sites": [["Mn", "8a", 0.125, 0.125, 0.125], ["Mn", "16d", 0.5, 0.5, 0.5], ["S", "32e", 0.2591, 0.2591, 0.2591]], "relaxed_in": "r²SCAN", "starting_structure": "a calculated one from the Alexandria database"}, "values": {"magnetic_order": "ferrimagnetic", "kind_of_order_is_decided_in_this_method": false, "net_moment_μB_per_formula_unit": 8.0, "magnetisation_T": 0.7, "site_moments_μB": {"Mn1": [4.06, -3.98], "Mn2": 3.82, "S": [-0.04, -0.09]}, "spin_polarisation_at_fermi_level_percent": 100, "whole_band_gap_of_the_insulating_spin_eV": 1.39, "list_of_orders": [{"order": "the ground state's order (spins opposed in none of the Mn2–Mn2 pairs at 3.62 Å and half of the Mn1–Mn2 pairs at 4.25 Å)", "energy_meV_per_magnetic_atom": -11.5}, {"order": "spins opposed in none of the Mn2–Mn2 pairs at 3.62 Å and all of the Mn1–Mn2 pairs at 4.25 Å", "energy_meV_per_magnetic_atom": -5.4}, {"order": "parallel spins", "energy_meV_per_magnetic_atom": 0}]}, "ground_state": {"method": "r²SCAN", "program": "dft", "energy_above_hull_meV_per_atom": 31}, "notes_on_the_results": {"notes": ["By their coarse meshes of k-points, the list's energies can be several meV off.", "Another structure of this formula, one built by analogy with a form of V₃S₄, in space group P-1, lies 10 meV per atom below the crystal.", "The magnetic order is undecided, since the lowest states are too close to rank with confidence. One of them has a net moment of 3.0 μB per formula unit, and the values are for another. Spins are parallel out to 3.60 Å, and opposed in half of the Mn1–Mn2 pairs at 4.23 Å and in all of the Mn1–Mn1 pairs at 4.41 Å.", "This is the lowest state found from nine collinear starts. The list's distances and energies, per Mn, are from rougher runs with fewer k-points, on the structure relaxed from parallel spins. With the two compared states relaxed and with the full k-points, this state lies 20 meV per Mn below parallel spins. The list leaves out further states, from +3.2 up.", "The Mn ions lie on a symmetry axis and, by a rough count from the net moment, may have their d level partly filled, and no run started from a Jahn–Teller distortion that alternates from ion to ion. So r²SCAN could have missed a gap that needs such a distortion, or an order of the orbitals or charges.", "In its magnetic order, a distortion shifts atoms by up to 0.04 Å, which is averaged out in the structure that is given. Before that averaging, Mn2 has 6 S (3 at 2.44 and 3 at 2.48 Å).", "It is a half-metal, with its gap in the minority spin."]}}